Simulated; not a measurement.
{"formula": "Ag2PtF6", "space_group": "R-3", "property": "band gap", "method": {"name": "HSE06, without phonons or spin–orbit coupling, but for the values that name the coupling", "program": "dft", "known_error": "We have no test on such crystals, and in our tests on nine compounds of Pd, Pt or Ir without moments, none an oxide, fluoride or chloride, HSE06 missed the measured gap by 0.3 eV on average, either way."}, "notes": ["If this gap lies between the filled and the empty d levels of Pt, excitations within that shell can absorb light far below it.", "HSE06's band edges were sought on its k-mesh, at points where the ground state's bands lie at or near their edges, and where its own levels pointed to a narrower gap. So a place that symmetry doesn't fix is usually taken from those bands, and is only rough.", "The change that spin–orbit coupling makes to the gap is from HSE06 made self-consistent with it.", "Coordinates of k are in the reciprocal axes of the conventional cell."], "caution": "The crystal's structure or ground state is in some doubt; see the notes after the results.", "structure": {"cell": {"a": 6.052, "c": 11.534}, "sites": [["Ag", "6c", 0, 0, 0.2899], ["Pt", "3a", 0, 0, 0], ["F", "18f", 0.0412, 0.2926, 0.0879]], "relaxed_in": "r²SCAN+rVV10", "starting_structure": "a calculated one, made by putting other elements into a structure from the Materials Project or the Crystallography Open Database and relaxing it with the learned potential PET-OMat"}, "values": {"band_gap_eV": 4.2, "gap_type": "indirect", "valence_top_at": "near k = (0.04, 0.5, 0.17)", "conduction_bottom_at": "zone-boundary point k = (0, 0.5, 1)", "least_direct_gap_eV": 4.24, "least_direct_gap_at": "zone-boundary point k = (0, 0.5, 1)", "band_gap_with_spin_orbit_eV": 4.2, "least_direct_gap_with_spin_orbit_eV": 4.25}, "ground_state": {"method": "r²SCAN+rVV10", "program": "dft", "energy_above_hull_meV_per_atom": 0, "band_gap_eV": 2.57, "band_gap_with_spin_orbit_eV": 2.56, "magnetic_order": "none"}, "notes_on_the_results": {"notes": ["The remaining notes are on the crystal's structure and ground state.", "The crystal's relaxation moved far from the starting structure."]}, "run_times": {"this_property": ["HSE06 single point with band energies, 2 runs (9 atoms): 13 s (50 k-points, bands at 2 k-points) and 17 s (80 k-points, bands at 3 k-points) on 16 vCPUs (AMD EPYC).", "HSE06+SOC single point with band energies (9 atoms, 50 k-points, bands at 2 k-points): 97 s on 16 vCPUs (AMD EPYC).", "Together these used 34 vCPU-minutes."]}}